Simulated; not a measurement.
{"formula": "VPd5Al", "space_group": "P4/mmm", "property": "Bader charges", "method": {"name": "r²SCAN, with Bader's analysis of the density", "program": "our DFT code", "known_error": "In our tests on over 100 crystals, our DFT code's and VASP's mean charges of an element differed by 0.01 e in the median, and by about 0.3 e at most, in perchlorates, where our DFT code's match a calculation with all the electrons."}, "notes": ["Sites are numbered by element in the order of the structure's list, and are given only where an element's atoms differ by 0.05 e or more.", "A Bader charge is not an oxidation state: in a salt it's usually smaller, and in an alloy it also counts how the atoms share the space.", "Our own script averages the atoms' charges, and gives any maximum of the density on a bond between two like atoms of a non-metal or metalloid to those atoms.", "Electrons between the atoms, as in an electride, count as an atom's unless the density has a maximum there.", "The remaining notes are on the crystal's structure and ground state.", "r²SCAN can give a metal moments that are too large, or that the real one lacks, and can choose the wrong order."], "values": {"mean_charges_e": {"V": 1.29, "Pd": -0.66, "Al": 2.0}, "charges_of_unlike_sites_e": {"Pd1": -0.38, "Pd2": -0.73}, "mean_basin_volumes_Å3": {"V": 10.2, "Pd": 18.1, "Al": 5.5}}, "structure": {"cell": {"a": 3.941, "c": 6.828}, "sites": [["V", "1a", 0, 0, 0], ["Pd", "1c", 0.5, 0.5, 0], ["Pd", "4i", 0, 0.5, 0.277], ["Al", "1d", 0.5, 0.5, 0.5]], "relaxed_in": "r²SCAN", "starting_structure": "a calculated one from the Alexandria database"}, "ground_state": {"method": "r²SCAN", "program": "our DFT code", "energy_above_hull_meV_per_atom": 50, "magnetic_order": "antiferromagnetic"}, "run_times": {"this_property": ["Our DFT code, r²SCAN single point with Bader charges (14 atoms, 490 k-points, spin-polarised): 37 s on 16 vCPUs (AMD EPYC)."]}}